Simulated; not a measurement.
{"material": "amorphous Si₈₇Al₁₃ oxynitride with 76% N", "family": "silicate glasses and oxynitrides", "design": {"base": "Si", "second": "Al", "second_percent": 13, "third": null, "third_percent": 0, "fourth": null, "fourth_percent": 0, "nitrogen": 76}, "nominal_atomic_percent": {"Al": 5.41, "N": 44.36, "O": 14.01, "Si": 36.22}, "method": "The learned potential PET-MAD-S 1.6 cooled 6 melts of about 102 atoms (starting temperature 3700 to 4200 K) at 82 to 92 K/ps, with its pressure corrected to DFT's, to 45% of their starting temperature, and then to 300 K in a few ps. r²SCAN+rVV10 then relaxed each glass's atoms and volume at 0 K. Springs kept the hot anions from pairing. So fast a quench leaves more disorder than a real glass has, and the composition may really crystallise or unmix. VASP then calculated the cells in r²SCAN+rVV10 at one k-point, without spin. A cell counts as relaxed if no force is over 0.15 eV/Å. A learned potential proposes how the ions follow a strain or a field, and directions in which it slides are pinned. That can leave one cell's modulus a fifth too high. The moduli are Voigt's averages, an upper bound. Neighbours are counted within 1.32 times the cation's usual distance to its three nearest anions, and their means are over the cations. The mean bond length averages each kind of bond's median. The formation energy is from the elements' crystals and molecules, whose runs had their own cutoff and k-meshes, with no correction. The electrons' responses are plain r²SCAN's. The spectrum is of independent electrons on a finer mesh, with the empty bands raised by HSE06's shift. Tauc's line is fitted where α is 30,000 to 200,000 per cm, and no gap is given where it ends well below the cells' lowest transitions. The index is at 633 nm, from ε∞ in a finite field, with that spectrum's dispersion.", "check_against_measurements": {"summary": "Against measurements on dense films and bulk glasses of oxides and oxynitrides, this method's mean error, and its root-mean-square error in a change, were: density 1% low and 5% (45 cases); Young's modulus 18% low and 21% (29 cases); index 1% high and 3% (34 cases); dielectric constant κ 3% low and 37% (76 cases); Tauc gap 13% low and 23% (31 cases, and 1 with no value). Over amorphous materials of all sorts, they were 1% high and 2% for 50 bond lengths, and 1% high and 13% for 53 coordination numbers. No formation energy or thermal conductivity was compared.", "properties": {"density": {"bar": "met", "least_change_taken_as_resolved": "12%"}, "Young's modulus": {"bar": "missed, with an error in a change of 21% (23% among films), against a bar of 11% and 64% for predicting no change", "least_change_taken_as_resolved": "26%"}, "refractive index": {"bar": "missed, with an error in a change of 4.1% among films, against a bar of 3.5% and 19% for predicting no change", "least_change_taken_as_resolved": "7%"}, "dielectric constant κ": {"bar": "missed, with an error in a change of 37% (45% among films), against a bar of 15% and 90% for predicting no change", "least_change_taken_as_resolved": "57%"}, "Tauc gap": {"bar": "missed, with an error in a change of 23%, against a bar of 9% and 39% for predicting no change", "least_change_taken_as_resolved": "26%"}, "mean bond length": {"bar": "missed, with an error in a change of 2.7% among films, against a bar of 2% and 22% for predicting no change", "least_change_taken_as_resolved": "4%"}, "mean coordination number": {"bar": "missed, with an error in a change of 13% (15% among films), against a bar of 10% and 69% for predicting no change", "least_change_taken_as_resolved": "17%"}}}, "density_g_per_cm3": {"mean": 2.95, "standard_error": 0.034, "cells": 6}, "youngs_modulus_gpa": {"mean": 213.454, "standard_error": 4.606, "cells": 6}, "refractive_index": {"mean": 1.934, "standard_error": 0.015, "cells": 4}, "static_dielectric_constant": {"mean": 8.037, "standard_error": 0.437, "cells": 4}, "tauc_gap_ev": {"mean": 4.705, "standard_error": 0.117, "cells": 4}, "mean_coordination": {"mean": 4.028, "standard_error": 0.022, "cells": 6}, "mean_bond_length_angstrom": {"mean": 1.739, "standard_error": 0.001, "cells": 6}, "formation_energy_ev_per_atom": {"mean": -1.485, "standard_error": 0.011, "cells": 6}, "reuss_lower_bound_on_youngs_modulus_gpa": 208.776, "neighbours": {"Al": {"N": {"number": 3.515, "median_distance_angstrom": 1.882}, "O": {"number": 0.667, "median_distance_angstrom": 1.826}}, "N": {"Al": {"number": 0.428, "median_distance_angstrom": 1.882}, "Si": {"number": 2.661, "median_distance_angstrom": 1.736}}, "O": {"Al": {"number": 0.259, "median_distance_angstrom": 1.826}, "Si": {"number": 1.929, "median_distance_angstrom": 1.637}}, "Si": {"N": {"number": 3.262, "median_distance_angstrom": 1.736}, "O": {"number": 0.742, "median_distance_angstrom": 1.637}}}, "spectrum": {"note": "Near and below the gap it includes the defect states that so fast a quench leaves.", "photon_energy_ev": [3.7, 4.2, 4.7, 5.2, 5.7, 6.2, 6.7, 7.2, 7.7], "epsilon_2": [0.001, 0.009, 0.063, 0.167, 0.377, 0.663, 1.099, 1.612, 2.282]}, "notes_on_the_results": {"remarks": ["HSE06's highest filled and lowest empty levels at Γ, which may be a defect's, lie 4.64, 3.81, 4.63, 4.03 eV apart in the cells. It puts the six levels on each side of the gap 0.93 eV further apart, on average, than r²SCAN does.", "Tauc's line is fitted to the cells' mean r²SCAN spectrum of independent electrons, raised by that much, where α is 30,000 to 200,000 cm⁻¹. α first reaches 10,000 cm⁻¹ at 4.85 eV and 100,000 cm⁻¹ at 6.30 eV.", "The cells' own indices are 1.925, 1.948, 1.896, 1.966, and those cells' mean density is 2.974 g/cm³."]}, "run_times": ["melt and quench on the learned potential PET-MAD-S 1.6 (with VASP's single points, to correct its pressure), 6 runs (101 to 103 atoms): 3,566 to 6,379 s each on 4 vCPUs (AMD EPYC).", "r²SCAN+rVV10 relaxation in VASP, 6 runs (101 to 103 atoms): 154 to 390 s each on 16 vCPUs (AMD EPYC, Intel Xeon).", "r²SCAN response to a field in VASP, 4 runs (101 to 103 atoms): 446 to 897 s each on 16 vCPUs (AMD EPYC, Intel Xeon).", "r²SCAN+rVV10 force constants in VASP, 4 runs (101 to 103 atoms): 483 to 638 s each on 16 vCPUs (AMD EPYC).", "r²SCAN+rVV10 elastic constants in VASP, 6 runs (101 to 103 atoms): 536 to 783 s each on 16 vCPUs (AMD EPYC, Intel Xeon).", "HSE06 levels in VASP, 4 runs (101 to 103 atoms): 85 to 126 s each on 16 vCPUs (AMD EPYC, Intel Xeon).", "r²SCAN optical spectrum in VASP, 4 runs (101 to 103 atoms): 316 to 543 s each on 16 vCPUs (AMD EPYC, Intel Xeon)."]}